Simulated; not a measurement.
{"formula": "SrTiO3", "space_group": "Pm-3m", "property": "the optical frequencies, with the atoms that move in each", "method": {"name": "lattice dynamics at Γ, starting from the crystal as relaxed in PBE+D3", "program": "our DFT code", "run_in": "PBE+D3", "as_run": ["Our DFT code calculated the vibrations at Γ by perturbation theory in PBE+D3, for the relaxed crystal."], "in_general": "The harmonic frequencies at the zone centre of the primitive cell are calculated in the ground state's own method and magnetic order, for a metal or an insulator. They leave out the longitudinal shift, anharmonicity and the rest of the zone, so they can't show that a crystal is stable. Against 15 or more crystals' measurements, r²SCAN's and HSE06's highest frequency was typically 2 or 3% off, more if soft. Our DFT code gives the force constants, or VASP the forces on displaced atoms, from which our own scripts take them. The scripts impose the crystal's symmetry and the acoustic sum rule, and find the modes."}, "notes": ["Our DFT code calculated the vibrations at Γ by perturbation theory in PBE+D3, for the relaxed crystal."], "caution": "Some of these results are doubtful; see the notes after them.", "values": {"lowest_optical_vibration_at_Γ_in_cm⁻¹": -96, "highest_vibration_at_Γ_without_the_longitudinal_shift_in_cm⁻¹": 529}, "structure": {"cell": {"a": 3.91}, "sites": [["Sr", "1a", 0, 0, 0], ["Ti", "1b", 0.5, 0.5, 0.5], ["O", "3c", 0, 0.5, 0.5]], "relaxed_in": "PBE+D3", "starting_structure": "a measured one from the Crystallography Open Database"}, "notes_on_the_results": {"notes": ["Optical vibrations at Γ in cm⁻¹, each with the element that has the largest share of its kinetic energy: 96i (×3, 67% O), 154 (×3, 48% Sr), 233 (×3, 100% O), 529 (×3, 100% O). In a polar crystal these are the transverse frequencies.", "An imaginary frequency means that in PBE+D3 the crystal would distort along that vibration. Moving the atoms along the vibration at 96i cm⁻¹ would lower the space group to P4mm, R3m or Amm2, or further, depending on how its components are combined.", "With an imaginary vibration, no element's frequency in step with its copies is given, nor the root mean square of all."], "on_the_method": {"caveats": ["An imaginary frequency means that in PBE+D3 the crystal would distort along that vibration."]}}, "run_times": {"this_calculation": ["Our DFT code, PBE+D3 DFPT Γ-point phonons with their ground state (5 atoms, 256 k-points): 34 s on 4 vCPUs (Intel Xeon)."]}}